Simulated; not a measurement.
{"formula": "NiAuAl4", "space_group": "P4/mmm", "property": "Bader charges", "method": {"name": "r²SCAN, with Bader's analysis of the density", "program": "our DFT code", "known_error": "In our tests on over 100 crystals, our DFT code's and VASP's mean charges of an element differed by 0.01 e in the median, and by about 0.3 e at most, in perchlorates, where our DFT code's match a calculation with all the electrons."}, "notes": ["A Bader charge is not an oxidation state: in a salt it's usually smaller, and in an alloy it also counts how the atoms share the space.", "Our own script averages the atoms' charges, and gives any maximum of the density on a bond between two like atoms of a non-metal or metalloid to those atoms.", "Electrons between the atoms, as in an electride, count as an atom's unless the density has a maximum there.", "The values leave out spin–orbit coupling."], "structure": {"cell": {"a": 4.043, "c": 6.066}, "sites": [["Ni", "1a", 0, 0, 0], ["Au", "1d", 0.5, 0.5, 0.5], ["Al", "4i", 0, 0.5, 0.2233]], "relaxed_in": "r²SCAN", "starting_structure": "a calculated one from the Alexandria database"}, "values": {"mean_charges_e": {"Ni": -3.76, "Au": -3.18, "Al": 1.74}, "mean_basin_volumes_Å3": {"Ni": 30.4, "Au": 35.8, "Al": 8.2}}, "ground_state": {"method": "r²SCAN", "program": "our DFT code", "energy_above_hull_meV_per_atom": 34, "magnetic_order": "none"}, "run_times": {"this_property": ["Our DFT code, r²SCAN single point with Bader charges (6 atoms, 864 k-points): 17 s on 4 vCPUs (AMD EPYC)."]}}